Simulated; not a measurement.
{"formula": "CsSr2UO5", "space_group": "Immm", "property": "relaxed structure and formation energy", "method": {"name": "r²SCAN+U (U = 1 eV on uranium)", "program": "dft", "known_error": "On oxides and halides of Ce and uranium in our tests, it missed measured formation enthalpies by 0.04 eV per atom on average."}, "notes": ["A learned potential took the relaxation's first steps, and DFT finished it. No distortion of lower symmetry was looked for, except any that an order of spins or orbitals brings, so the crystal may be unstable against one.", "The values with spin–orbit coupling rest on a further run, with no atom moved and the spins started along c. All the others leave it out.", "The hull is built from a list of measured and predicted phases of these elements, in the same method. Most of those were relaxed by a learned potential and then loosely by DFT, which in a few left the potential's cell as it was.", "The energies of the metals with a U, and of O₂, F₂ and Cl₂, each have a shift that is fitted to measured formation enthalpies.", "A label such as O1 counts that element's sites, in the structure's order.", "The formation energy is relative to bcc Cs, fcc Sr (ferromagnetic in r²SCAN, unlike the real metal; the moments lower that metal by about 8 meV per Sr atom), uranium's fitted energy and O₂'s fitted energy.", "Our list of phases has no other structure of this formula, so none was compared.", "The moments on uranium are the spins alone, without the orbital moment, which opposes the spin and is usually as large or larger. The real moments on uranium, and their order, may be quite different, or they may vanish.", "Uranium has no stable isotope, so this crystal is radioactive.", "Its gap is called direct or indirect in the zone of the magnetic cell, which is twice as large as the crystal's primitive cell and folds its bands.", "The formation energy isn't corrected for spin–orbit coupling.", "In our tests on UO₂, CeO₂ and CeF₃, the gap in r²SCAN+U was about 1 to 3 eV too narrow (against the measured gaps in Chen and Kaltsoyannis, J. Phys. Chem. C 126, 11426, 2022; Lukens et al., Chemical Science, 2023; and Itoh et al., Journal of Luminescence, 2009).", "With spin–orbit coupling a gap in r²SCAN+U is usually too narrow, so it needn't be nearer the real one than the gap without.", "r²SCAN+U can choose the wrong magnetic order, or give one to a crystal that really has none."], "caution": "Some of these results are doubtful; see the notes after them.", "structure": {"cell": {"a": 4.397, "b": 6.485, "c": 11.672}, "sites": [["Cs", "2a", 0, 0, 0], ["Sr", "4j", 0.5, 0, 0.2755], ["U", "2c", 0.5, 0.5, 0], ["O", "2d", 0.5, 0, 0.5], ["O", "8l", 0, 0.2163, 0.3616]], "relaxed_in": "r²SCAN+U (U = 1 eV on uranium)", "before_relaxation": {"source": "a calculated one from the Alexandria database", "space_group": "Immm", "cell": {"a": 4.426, "b": 6.534, "c": 11.748}, "sites": [["Cs", "2a", 0, 0, 0], ["Sr", "4j", 0.5, 0, 0.2759], ["U", "2c", 0.5, 0.5, 0], ["O", "2d", 0.5, 0, 0.5], ["O", "8l", 0, 0.2159, 0.3622]]}}, "values": {"formation_energy_eV_per_atom": -3.121, "energy_above_hull_meV_per_atom": 0, "band_gap_eV": 2.5, "gap_is_direct": false, "least_direct_gap_eV": 2.52, "density_g_per_cm3": 6.25, "volume_Å3_per_atom": 18.49, "magnetic_order": "antiferromagnetic", "kind_of_order_is_decided_in_this_method": true, "net_moment_μB_per_formula_unit": 0.0, "band_gap_with_spin_orbit_eV": 2.21, "dimensions_of_bonding": 3, "is_polar": false, "nearest_neighbours_Å": {"U–O": 2.14, "Sr–O": 2.44, "Cs–O": 3.24}, "neighbours": {"Cs": "10 O (2 at 3.24 and 8 at 3.29 Å)", "Sr": "7 O (2 at 2.44, 1 at 2.62 and 4 at 2.79 Å)", "U": "6 O (4 at 2.14 and 2 at 2.20 Å) [UO₆ octahedron, angles 82 to 98°]", "O1": "2 U at 2.20 Å (180° apart), 2 Sr at 2.62 Å and 2 Cs at 3.24 Å", "O2": "1 U at 2.14 Å, 3 Sr (1 at 2.44 and 2 at 2.79 Å) and 2 Cs at 3.29 Å"}, "shortest_distances_of_other_pairs_Å": {"Sr–U": 3.42, "Cs–Sr": 3.9, "Cs–U": 3.92, "Sr–Sr": 3.96}, "lowest_mixture_of_other_formulas": [{"formula": "Cs2SrU2O7", "space_group": "I4/mmm", "share_of_atoms": 0.667, "formation_energy_eV_per_atom": -3.135, "structure_is_by_analogy": true}, {"formula": "SrO", "space_group": "Fm-3m", "share_of_atoms": 0.333, "formation_energy_eV_per_atom": -3.05, "structure_is_from": "the Materials Project"}], "energy_above_that_mixture_meV_per_atom": -15}, "notes_on_the_results": {"notes": ["Through its 7 O, Sr shares faces with 2 U, edges with 6 Sr, and corners with 1 Sr and 2 U. Through its 6 O, U shares faces with 4 Sr, and corners with 4 Sr and 2 U (U–O–U 180°). That count leaves out Cs.", "Occupations of the f shells' natural orbitals, out of 1 for each spin, with U = 1 eV on uranium: U, majority 1.00, 0.26, 0.24, 0.19, 0.09, 0.08, 0.07 and minority 0.21, 0.18, 0.15, 0.09, 0.08, 0.07, 0.00. These 5f orbitals are found without spin–orbit coupling, which would mix them, so the real states are combinations of them.", "The electrons with a U may settle in several states, and this is the lowest that a search found in this cell."]}, "run_times": {"relaxation_and_ground_state": ["The learned potential PET-OMat, first guess at the structure, which DFT may not use (9 atoms): 10 s on 4 vCPUs (AMD EPYC).", "r²SCAN+U single point, 16 runs: from 8 s (9 atoms, 45 k-points, light settings) to 85 s (9 atoms, 288 k-points, spin-polarised) on 4 vCPUs, summing to 6.4 min.", "r²SCAN+U single point (18 atoms, 144 k-points, spin-polarised): 31 s on 16 vCPUs (Intel Xeon).", "r²SCAN+U search for the lowest filling of the orbitals, 2 runs (spin-polarised, light settings): 21 s (18 atoms, 12 k-points) and 68 s (9 atoms, 16 k-points) on 4 vCPUs (Intel Xeon).", "r²SCAN+U relaxation (9 atoms, 72 k-points, spin-polarised, 6 steps): 52 s on 4 vCPUs (AMD EPYC).", "r²SCAN+U single point with band energies, 3 runs (18 atoms, spin-polarised): from 14 s (18 k-points, bands at 12 k-points) to 52 s (144 k-points, bands at 20 k-points) on 16 vCPUs, summing to 95 s.", "r²SCAN+U+SOC single point with band energies, 2 runs (18 atoms, 18 k-points): 56 s (bands at 12 k-points) and 11 min (with a search for the band edges over many further k-points) on 16 vCPUs.", "Together these used 4.4 vCPU-hours."]}}